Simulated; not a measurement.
{"formula": "Ca3MnP3", "space_group": "Imm2", "property": "orbital make-up of the electronic states", "method": {"name": "r²SCAN, with Löwdin's projections of the states", "program": "our DFT code", "known_error": "In our tests on 61 crystals, our DFT code and VASP agreed within 0.05 eV on a centre and 1 point on a share nine times in ten, but another choice of orbitals often changes a share by 10 to 60% of itself, and typically moves a centre by 0.1 eV, or by 0.3 for an early metal's d and 0.7 for a metal's p."}, "notes": ["Our DFT code projects the states on free atoms' orbitals, made orthogonal by Löwdin's method, and our own script averages over energy, so counts and shares are approximate.", "A shell's centre is the mean energy of the middle 80% of its filled states, over all its element's atoms, and its marks are the means around their 10% and 90% points. Its count includes its share of the bonds, so a formally empty shell has one too.", "Energies are from the Fermi level, and states are counted down to −12 eV, or −17 for P 3p. A shell may have gaps between its marks, so its centre is a mean and needn't be a level. Weight in a distant band can pull a mark far out, and the centre too.", "Densities of states are of both spins, and are converged to about 5%, except beside narrow peaks and in dips. Those at the Fermi level are averaged over about 0.1 eV, so beside a steep edge they take in its tail.", "The rest of the states lies in shells that aren't named, such as most elements' outer s, or in no orbital, as between the atoms. Most metals' empty p shells aren't projected on, so their neighbours' counts and shares take in part of that weight.", "The empty d shell of Ca is projected on for the shares, and not for the counts.", "The d shell of Ca is wide enough to take in part of the neighbours' states, so its weight at the Fermi level can be too high.", "The remaining notes are on the crystal's structure and ground state.", "r²SCAN can give a metal moments that are too large, or that the real one lacks, and can choose the wrong order."], "structure": {"cell": {"a": 4.204, "b": 12.749, "c": 6.049}, "sites": [["Ca", "2a", 0, 0, 0], ["Ca", "4d", 0, 0.3049, 0.1362], ["Mn", "2b", 0, 0.5, 0.8473], ["P", "2a", 0, 0, 0.5331], ["P", "4d", 0, 0.3488, 0.6211]], "relaxed_in": "r²SCAN", "starting_structure": "a calculated one from the Open Quantum Materials Database"}, "values": {"filled_shells": {"Mn 3d": {"electrons_per_atom": 5.6, "centre_eV": -3.12, "lower_mark_eV": -4.2, "upper_mark_eV": -1.2}, "P 3p": {"electrons_per_atom": 4.7, "centre_eV": -2.01, "lower_mark_eV": -3.7, "upper_mark_eV": -0.7}}, "states_at_the_fermi_level_per_eV_per_atom": 0.26, "mean_states_per_eV_per_atom_in_ranges_from_the_fermi_level": {"−1.5 to 0 eV": 0.66, "−0.3 to 0 eV": 0.31, "0 to 0.3 eV": 0.23, "0 to 1.5 eV": 0.27}, "shares_at_the_fermi_level_percent": {"P 3p": 57, "Ca 3d": 19, "Mn 3d": 17, "the rest": 7}, "states_at_the_fermi_level_per_eV_per_atom_of_its_element": {"Ca 3d": 0.11, "Mn 3d": 0.3, "P 3p": 0.34}}, "ground_state": {"method": "r²SCAN", "program": "our DFT code", "energy_above_hull_meV_per_atom": 89, "magnetic_order": "ferromagnetic"}, "notes_on_the_results": {"notes": ["Within 1.5 eV of the Fermi level the density of states, per eV and atom and averaged over about 0.1 eV, is highest (1.14) at −1.25 eV. It stays above half of that from −2.58 to −0.78 eV, which reaches beyond those 1.5 eV. Within 1.5 eV of the Fermi level it is lowest (0.068) at +0.75 eV."]}, "run_times": {"this_property": ["Our DFT code, r²SCAN single point with density of states, 2 runs (7 atoms, 9×9×9 k-mesh, 17×17×17 k-mesh for the density of states, spin-polarised): 1.7 to 1.8 min each on 16 vCPUs (AMD EPYC).", "Of these, the runs added for the analysis of the shells (methods run: r²SCAN) used 29 vCPU-minutes.", "Of these, the runs added for the analysis of the Fermi level (methods run: r²SCAN) used 27 vCPU-minutes.", "A calculation may also rest on runs that weren't added for it."]}}